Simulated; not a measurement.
{"formula": "ScZr2TiO", "space_group": "P4/mmm", "property": "magnetocrystalline anisotropy and orbital moments", "method": {"name": "r²SCAN with spin–orbit coupling, in the projected form, by second variation, summed by tetrahedra", "program": "dft", "known_error": "On 20 ferromagnetic metals in our tests, given their measured structures and orders, it had the measured easy direction for 16 and the anisotropy constant within a factor of two for 10, but another order can reverse its sign. r²SCAN has no unique form for spins that can tilt. On 60 random magnets with small cells, in the DFT code but with smearing, older PAW data and coarser k-meshes, the spin–orbit part in its multicollinear form, which we trust less, differed from the projected form's by a median of 21%, and had the other sign for 6. In the projected form, second variation came within 10% of self-consistent runs for 56 of the 58 of those that had both."}, "notes": ["These values belong to the calculated collinear order, which may well not be the real one, and another order would have others.", "The anisotropy is for 0 K, and includes the dipolar energy. We haven't tested the orbital moments against measurements.", "The remaining notes are on the crystal's structure and ground state.", "r²SCAN can give a metal moments that are too large, or that the real one lacks, and can choose the wrong order."], "values": {"anisotropy_constant_MJ_per_m3": -0.11, "anisotropy_energy_meV_per_magnetic_atom": -0.061, "easy_plane_at_right_angles_to": "c", "direction_is_clear_of_the_k_point_error": true, "orbital_moments_μB": {"spins along c": {"Ti": -0.013}, "spins along a": {"Ti": -0.024}}}, "structure": {"cell": {"a": 4.538, "c": 4.315}, "sites": [["Sc", "1a", 0, 0, 0], ["Zr", "2e", 0, 0.5, 0.5], ["Ti", "1c", 0.5, 0.5, 0], ["O", "1b", 0, 0, 0.5]], "relaxed_in": "r²SCAN", "starting_structure": "a calculated one from the Alexandria database"}, "ground_state": {"method": "r²SCAN", "program": "dft", "energy_above_hull_meV_per_atom": 92, "magnetic_order": "antiferromagnetic"}, "notes_on_the_results": {"notes": ["In the calculated order, spins are opposed in all of the Ti–Ti pairs at 4.31 Å and in all at 4.54 Å. The real crystal's pattern can be another.", "Spin–orbit coupling is added to the collinear state by second variation. In r²SCAN the spin moments within atomic spheres are Ti ±0.93 μB.", "The spins lie in the plane at right angles to c. Along c they cost 0.061 meV per magnetic atom more, so K = −0.109 MJ/m³, to within about 0.005 from the k-points and how they are summed.", "In meV per magnetic atom, the energy along a less that along c is made of −0.054 from spin–orbit coupling in second variation with smearing, −0.006 from removing the smearing and −0.001 from the dipolar fields between the atoms (without a sample's shape). Half the change in each element's spin–orbit energy is Sc +0.003, Zr −0.053, Ti −0.004, O +0.000. That splits what two elements cause together equally between them, and would add up to the first part if second order were exact.", "Orbital moments are means over a site's atoms, projected on orthogonalised (Löwdin) atomic orbitals, in second variation, and positive where parallel to the atom's spin.", "The dipolar part is summed over the spin density of the run without spin–orbit coupling. It leaves out each atom's field on itself, taking an atom to be all the points that lie nearest to it.", "In its projected form, r²SCAN sees the spin density only along the direction that is being tested, so a tilt of the spins away from that direction has no exchange field.", "The finest k-mesh has 1,728 points. The directions' energies are summed on it by tetrahedra, which have no smearing but converge more slowly with the k-mesh. The density, the spin and orbital moments and the elements' shares have a Gaussian smearing of 0.1 eV. The PAW data and the cutoff, of 594 eV, are the defaults of the DFT code."]}, "run_times": {"this_property": ["r²SCAN single point (10 atoms, 6×6×6 k-mesh, spin-polarised): 22 s on 4 vCPUs (Intel Xeon).", "NumPy and SciPy, dipolar sum over the spin density: 7 s on 4 vCPUs (Intel Xeon).", "r²SCAN single point with force-theorem magnetic anisotropy, continued from the converged state (10 atoms, 6×6×6 k-mesh, 12×12×12 k-mesh for the non-self-consistent bands, spin-polarised): 2.8 min on 4 vCPUs (Intel Xeon).", "Together these used 13 vCPU-minutes."]}}